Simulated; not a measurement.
{"formula": "CeRhAs", "space_group": "Pnma", "property": "a calculation that gave no result", "of": {"calculation": "the phonons' Boltzmann equation", "settings": {"functional": "r2SCAN", "temperature": 300, "grain": 100}}, "method": {"name": "the phonons' Boltzmann equation, for the crystal as relaxed in r²SCAN", "program": "dft"}, "notes": ["The remaining notes are on the crystal's structure and ground state.", "r²SCAN leaves the 4f electron of trivalent Ce at the Fermi level, which can make an insulator a metal. A partly filled 4f shell has several states in r²SCAN, and a calculation can end in one that is up to 0.1 eV per atom above the lowest.", "In our tests on intermetallic compounds and pnictides of trivalent Ce, HSE06 closed so narrow a gap in about half, and widened it in most others. So the gap in r²SCAN can be too wide as well as too narrow, and the crystal may be a metal.", "r²SCAN can choose the wrong magnetic order, or give one to a crystal that really has none."], "structure": {"cell": {"a": 7.688, "b": 4.431, "c": 7.137}, "sites": [["Ce", "4c", -0.0091, 0.25, 0.2314], ["Rh", "4c", 0.2551, 0.25, 0.557], ["As", "4c", 0.2792, 0.25, 0.9053]], "relaxed_in": "r²SCAN", "starting_structure": "a measured one from the Crystallography Open Database"}, "ground_state": {"method": "r²SCAN", "program": "dft", "energy_above_hull_meV_per_atom": 0, "magnetic_order": "antiferromagnetic"}, "notes_on_the_results": {"notes": ["The conductivity isn't settled, since in 2 of the first 2 pairs of displaced supercells the electrons settled with other magnetic moments than the crystal's at rest."]}, "run_times": {"this_calculation": ["Drawing of randomly displaced supercells: 2 s on 4 vCPUs (AMD EPYC).", "r²SCAN single point, 4 runs (spin-polarised): from 4.8 min (72 atoms, 18 k-points) to 16 min (120 atoms, 12 k-points) on 16 vCPUs (AMD EPYC), summing to 37 min.", "Together these used 10 vCPU-hours."]}}